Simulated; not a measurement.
{"formula": "RbIn2UBr8", "space_group": "P2/m", "property": "electric field gradients and quadrupole couplings", "method": {"name": "r²SCAN+rVV10", "program": "dft", "known_error": "These runs use the DFT code's usual PAW data, as the ground state did."}, "notes": ["The gradients are for atoms at rest. Vzz is the tensor's principal value of largest size. A coupling is the size of eQVzz/h, for the isotope's tabulated quadrupole moment Q (Stone, IAEA, INDC(NDS)-0833, 2021). A site's number counts its element's sites in the structure's order.", "Spin–orbit coupling is left out, which can move the gradients at and beside In and U. In our tests it moved some heavy elements' by next to nothing, and Bi's in Bi₂Se₃ by over half.", "The gradients are those of the magnetic state, whose order, uneven filling of the orbitals or slight distortion can give a site a gradient or an asymmetry that the structure's symmetry forbids. Where it makes a site's atoms differ, the largest is given. An NQR line leaves out the hyperfine field of that order, which would split it.", "The remaining notes are on the crystal's structure and ground state.", "A partly filled 5f shell has several states in r²SCAN, and a calculation can end in one that is up to 0.1 eV per atom above the lowest, with another gap and another ranking of the magnetic orders.", "The ground state's moments on uranium are the spins alone, without the orbital moments that spin–orbit coupling brings. The real moments on uranium, and their order, may be quite different, or they may vanish.", "r²SCAN+rVV10 can give a metal moments that are too large, or that the real one lacks, and can choose the wrong order."], "caution": "Some of these results are doubtful; see the notes after them.", "values": {"sites": {"Rb": {"Vzz_1e21_V_per_m2": 2.44, "asymmetry": 0.33, "isotope": "87Rb", "quadrupole_coupling_size_MHz": 7.86, "highest_NQR_line_MHz": 4.0}, "In": {"Vzz_1e21_V_per_m2": -5.11, "asymmetry": 0.55, "isotope": "115In", "quadrupole_coupling_size_MHz": 95.5, "highest_NQR_line_MHz": 15.5}, "U": {"Vzz_1e21_V_per_m2": null}, "Br1": {"Vzz_1e21_V_per_m2": 26.6, "asymmetry": 0.24, "Vzz_axis": "along b", "isotope": "79Br", "quadrupole_coupling_size_MHz": 198, "highest_NQR_line_MHz": 100}, "Br2": {"Vzz_1e21_V_per_m2": -12.5, "asymmetry": 0.58, "Vzz_axis": "at 83° to its shortest bond (to U)", "isotope": "79Br", "quadrupole_coupling_size_MHz": 93.6, "highest_NQR_line_MHz": 49.3}, "Br3": {"Vzz_1e21_V_per_m2": 14.3, "asymmetry": 0.5, "Vzz_axis": "at 27° to its shortest bond (to U)", "isotope": "79Br", "quadrupole_coupling_size_MHz": 106, "highest_NQR_line_MHz": 55.4}}}, "structure": {"cell": {"a": 6.76, "b": 9.289, "c": 7.086, "beta": 90.86}, "sites": [["Rb", "1a", 0, 0, 0], ["In", "2l", 0.5, 0.2426, 0.5], ["U", "1b", 0, 0.5, 0], ["Br", "2m", 0.2714, 0, 0.6168], ["Br", "2n", 0.2259, 0.5, 0.6741], ["Br", "4o", 0.2575, 0.2889, 0.1398]], "relaxed_in": "r²SCAN+rVV10", "starting_structure": "a calculated one from the Alexandria database"}, "ground_state": {"method": "r²SCAN+rVV10", "program": "dft", "energy_above_hull_meV_per_atom": 144, "magnetic_order": "antiferromagnetic"}, "notes_on_the_results": {"notes": ["In 10²¹ V/m², Vzz comes out as −3.65 (asymmetry 0.75) at U. That isn't given as a value, since the f shell may be partly filled, and this calculation can't be relied on for which of its orbitals are filled.", "By Löwdin's projections in the DFT code, Br1's p orbital along the axis of Vzz holds 1.64 electrons, and the two across it 1.89 each on average; Br2's p orbital along the axis of Vzz holds 1.85 electrons, and the two across it 1.71 each on average; Br3's p orbital along the axis of Vzz holds 1.66 electrons, and the two across it 1.84 each on average. These counts move charge from anions to cations, so they compare only between sites with like neighbours, and to about 0.03 electron. In our tests such counts followed large changes of a gradient, but not always those of about 10%.", "At Rb and In, a coarser mesh of k-points may change the gradient by up to a quarter, or by 0.04 × 10²¹ V/m² where it is small.", "The remaining notes are on the crystal's structure and ground state.", "The crystal's strongest bonds, judged by their lengths, formed layers before its relaxation, and now form a three-dimensional network.", "r²SCAN puts the filled 5f levels of uranium too high and the empty ones too low, which can close a gap. Such salts are usually insulators, so the real crystal may well have a gap."]}, "run_times": {"this_property": ["r²SCAN+rVV10 single point with electric field gradients (24 atoms, 210 k-points, spin-polarised): 69 s on 16 vCPUs (Intel Xeon).", "r²SCAN+rVV10 single point with electric field gradients on a coarser k-mesh as a check (24 atoms, 108 k-points, spin-polarised): 1.8 min on 16 vCPUs (Intel Xeon).", "r²SCAN+rVV10 single point (24 atoms, 108 k-points, spin-polarised): 28 min on 16 vCPUs (Intel Xeon).", "Together these used 8.1 vCPU-hours."]}}